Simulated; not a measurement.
{"formula": "C12H11F3N6", "space_group": "P-1", "property": "refractive index and optical absorption", "method": {"name": "r²SCAN+rVV10 by independent particles, moved to HSE06's gap, without excitons, local fields, phonons or spin–orbit coupling", "program": "dft", "known_error": "In our tests on three crystals of molecules or rare-gas atoms the refractive index was 6 to 9% too high, partly because their relaxed cells are denser than the measured ones."}, "notes": ["Local fields, which are strong in a molecule or a molecular ion, would lower the index most along its bonds, and can halve the birefringence.", "The onsets rest on HSE06's gap, which is too narrow in such crystals, and leave out excitons, which lower a real edge and so take back much of that error, or reverse it. In our two tests, that gap lay 0.3 and 0.4 eV above the measured edge of absorption.", "The remaining notes are on the crystal's structure and ground state.", "In a crystal of molecules, the gap in r²SCAN+rVV10 was typically 35 to 45% narrower than by G₀W₀ in our tests."], "values": {"refractive_index_at_long_wavelengths": 1.66, "electronic_permittivity": 2.76, "refractive_index_at_589_nm": 1.7, "refractive_index_at_589_nm_by_polarisation": {"at 33° from b": 1.46, "nearly perpendicular to the ab plane": 1.79, "at 55° from a": 1.82}, "birefringence_at_long_wavelengths": 0.329, "birefringence_at_589_nm": 0.361, "abbe_number": 26, "onset_of_direct_absorption_at_1_per_μm_eV": 4.76, "onset_above_band_gap_eV": 0.01, "onset_of_direct_absorption_at_10_per_μm_eV": 4.76, "direct_absorption_at_589_nm_per_μm": 0, "efficiency_of_an_ideal_solar_cell_0.5_μm_thick_by_direct_absorption_percent": 0.0}, "structure": {"cell": {"a": 8.33, "b": 8.706, "c": 10.106, "alpha": 87, "beta": 78.03, "gamma": 67.63}, "sites": [["C", "2i", 0.0145, 0.2272, 0.1857], ["C", "2i", 0.0189, 0.2275, 0.3244], ["C", "2i", 0.072, 0.1475, 0.76], ["C", "2i", 0.1082, 0.3058, 0.7451], ["C", "2i", 0.1002, 0.662, 0.5703], ["C", "2i", 0.1089, 0.6607, 0.885], ["C", "2i", 0.2345, 0.0218, 0.2247], ["C", "2i", 0.3192, 0.9092, 0.8276], ["C", "2i", 0.3258, 0.9282, 0.6079], ["C", "2i", 0.3918, 0.8618, 0.2013], ["C", "2i", 0.413, 0.346, 0.1682], ["C", "2i", 0.4676, 0.7918, 0.628], ["H", "2i", 0.0071, 0.8589, 0.3115], ["H", "2i", 0.018, 0.5882, 0.2371], ["H", "2i", 0.0014, 0.1383, 0.8618], ["H", "2i", 0.18, 0.3135, 0.6433], ["H", "2i", 0.1842, 0.3137, 0.8184], ["H", "2i", 0.2775, 0.9394, 0.9348], ["H", "2i", 0.2788, 0.9807, 0.5174], ["H", "2i", 0.3273, 0.2963, 0.1325], ["H", "2i", 0.3352, 0.4472, 0.2415], ["H", "2i", 0.4298, 0.3016, 0.4409], ["H", "2i", 0.4851, 0.3902, 0.0827], ["N", "2i", 0.154, 0.0936, 0.1231], ["N", "2i", 0.1613, 0.0945, 0.3475], ["N", "2i", 0.1982, 0.5726, 0.4829], ["N", "2i", 0.2107, 0.5699, 0.9436], ["N", "2i", 0.2356, -0.0014, 0.7336], ["N", "2i", 0.461, 0.7826, 0.7652], ["F", "2i", 0.3479, 0.7346, 0.1727], ["F", "2i", 0.4677, 0.8205, 0.3093], ["F", "2i", 0.4834, 0.1313, 0.9054]], "relaxed_in": "r²SCAN+rVV10", "starting_structure": "a measured one from the Crystallography Open Database"}, "ground_state": {"method": "r²SCAN+rVV10", "program": "dft", "energy_above_hull_meV_per_atom": 324, "magnetic_order": "none"}, "notes_on_the_results": {"notes": ["Every transition is moved up by 0.82 eV, which makes the least direct gap 4.76 eV, as in HSE06. That is also its band gap, to within 0.02 eV.", "The transition across r²SCAN+rVV10's least direct gap, at Γ, is forbidden or nearly so: its Kane energy 2|p|²/m is under 0.01 eV. The first transition at that point whose mean Kane energy is 1 eV or more lies 0.05 eV higher. But absorption is strong just above that gap, so the transition across the least direct gap doesn't describe the edge.", "Some polarisation reaches 1 per μm at 4.76 eV, and at 5.01 eV all of them do, a spread of 0.25 eV. The first polarisation lies along c and the last at 9° from b, 87° apart.", "Up to 12 eV, the mean ε₂, smoothed by 0.1 eV, has 5 peaks, of which the lowest in energy and the most prominent are 3.6 at 4.9 eV, 4.9 at 6.0 eV, 3.0 at 7.1 eV and 2.7 at 8.3 eV.", "The remaining notes are on the crystal's structure and ground state.", "Its volume ends 6% smaller than in the measured structure from which it began. The calculation leaves out thermal and zero-point expansion."]}, "run_times": {"this_property": ["HSE06 single point with band energies (64 atoms, 12 k-points, bands at 6 k-points): 18 s on 32 vCPUs (AMD EPYC).", "r²SCAN+rVV10 single point with independent-particle optics (64 atoms, 36 k-points, 268 bands, k·p interpolation between the k-points): 46 s on 16 vCPUs (AMD EPYC).", "r²SCAN+rVV10 single point with independent-particle optics (64 atoms, 36 k-points, 1 k-point for the optics, 98 empty bands): 53 s on 16 vCPUs (Intel Xeon).", "Together these used 36 vCPU-minutes."]}}